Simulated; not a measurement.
{"formula": "Cs2CuVCl6", "space_group": "P-3m1", "property": "refractive index and optical absorption", "method": {"name": "r²SCAN+U+rVV10 by independent particles, moved to HSE06's gap, without excitons, local fields, phonons or spin–orbit coupling", "program": "dft", "known_error": "We have no test on magnets, and in our tests on 54 other crystals with direct gaps over 1.2 eV, it missed the refractive index measured below the gap by 3% on average."}, "notes": ["HSE06 can hold up moments and open a false gap in a compound that is really a metal, as many with one d electron or a mixed valence are.", "The onsets share the error of HSE06's gap. In our tests on 44 magnetic insulators of 3d metals, HSE06 missed the measured gap, mostly an edge of absorption, by 0.7 eV on average, and was usually too wide.", "The remaining notes are on the crystal's structure and ground state.", "In our tests on five chlorides and bromides, the gap in r²SCAN with a U was up to 1.5 eV too narrow.", "r²SCAN+U+rVV10 can choose the wrong magnetic order, or give one to a crystal that really has none."], "caution": "Some of these results are doubtful; see the notes after them.", "values": {"refractive_index_at_long_wavelengths": 1.88, "electronic_permittivity": 3.53, "refractive_index_at_589_nm": 1.74, "refractive_index_at_589_nm_by_polarisation": {"across c": 1.54, "along c": 2.1}, "birefringence_at_long_wavelengths": 0.155, "birefringence_at_589_nm": 0.563, "abbe_number": null, "onset_of_direct_absorption_at_1_per_μm_eV": 1.79, "onset_above_band_gap_eV": 0.07, "onset_of_direct_absorption_at_10_per_μm_eV": 2.64, "direct_absorption_at_589_nm_per_μm": 2.7, "efficiency_of_an_ideal_solar_cell_0.5_μm_thick_by_direct_absorption_percent": 17.6}, "structure": {"cell": {"a": 7.165, "c": 5.854}, "sites": [["Cs", "2d", "1/3", "2/3", 0.2392], ["Cu", "1a", 0, 0, 0], ["V", "1b", 0, 0, 0.5], ["Cl", "6i", 0.1589, 0.8411, 0.7366]], "relaxed_in": "r²SCAN+U+rVV10 (U = 1 eV on V)", "starting_structure": "a calculated one, made by putting other elements into a structure from the Materials Project or the Crystallography Open Database and relaxing it with the learned potential PET-OMat"}, "ground_state": {"method": "r²SCAN+U+rVV10", "program": "dft", "energy_above_hull_meV_per_atom": 0, "magnetic_order": "ferromagnetic", "kind_of_order_is_decided_in_this_method": false}, "notes_on_the_results": {"notes": ["Every transition is moved up by 1.58 eV, which makes the least direct gap 1.79 eV, as in HSE06. The band gap in HSE06 is 1.72 eV, and without phonons nothing is absorbed between the two.", "The transition across r²SCAN+U+rVV10's least direct gap, at A, is weak: its Kane energy 2|p|²/m is 0.05 eV, as a mean over polarisations (0.07 across c and 0.00 along c). That is summed over the 2 transitions within about 0.03 eV of the lowest. No transition at that point up to 3.0 eV higher has a mean Kane energy of 1 eV.", "Some polarisation reaches 1 per μm at 1.79 eV, and at 1.89 eV all of them do, a spread of 0.10 eV. By axis, it is first reached at 1.79 eV across c and 1.89 eV along c.", "Up to 9 eV, the mean ε₂, smoothed by 0.1 eV, has 7 peaks, of which the lowest in energy and the most prominent are 1.0 at 1.9 eV, 2.2 at 2.7 eV, 1.1 at 4.6 eV and 2.8 at 8.0 eV.", "Light of 589 nm lies above the direct gap, so the index there is the real part of a complex one, which we haven't tested and which can change fast with the wavelength. The mean index rises by 0.1710 from 656 to 486 nm, for an Abbe number of 4.4, which doesn't count, since the crystal absorbs at or near those wavelengths.", "Sunlight (AM1.5G) offers 22.0 mA/cm² above the band gap of 1.72 eV, of which a film 500 nm thick on a mirror, with no reflection at its front, absorbs 13.6 by direct transitions. With only the radiative loss of a perfect absorber with that gap, a film's efficiency would be 17.6%. That is as uncertain as the absorption near the edge.", "The shift exceeds the gap that it corrects, so the strength of the absorption near the edge is uncertain. Where that absorption is strong, the index is uncertain too, even at long wavelengths. In a magnet one shift for all transitions is crude, and those within an ion's own shell, which colour many such crystals, are missing.", "The remaining notes are on the crystal's structure and ground state.", "The magnetic order is undecided, since the lowest states are too close to rank with confidence."]}, "run_times": {"this_property": ["HSE06 single point with band energies (10 atoms, 36 k-points, bands at 2 k-points, spin-polarised): 38 s on 16 vCPUs (Intel Xeon).", "r²SCAN+U+rVV10 single point with independent-particle optics (10 atoms, 180 k-points, 45-point k-mesh for the optics, 100 bands, k·p interpolation between the k-points, spin-polarised): 30 s on 16 vCPUs (Intel Xeon).", "r²SCAN+U+rVV10 single point with independent-particle optics (10 atoms, 180 k-points, 1 k-point for the optics, 19 empty bands, spin-polarised): 42 s on 16 vCPUs (Intel Xeon).", "Together these used 29 vCPU-minutes."]}}